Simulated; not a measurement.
{"formula": "ReO2F3", "space_group": "P2_1/c", "property": "electronic permittivity and Born charges", "method": {"name": "HSE06 perturbation theory, with the ions held, on the structure from r²SCAN+rVV10", "program": "dft", "known_error": "In our tests of HSE06 on 19 crystals without moments, the electronic permittivity was typically 2% from the measured one, and at worst 35% too low."}, "notes": ["The indices and the reflectance, at normal incidence, hold well below the gap and above the vibrations, and the polarisability is by Clausius and Mossotti's relation. A single permittivity is a mean over directions, and the single index and the reflectance follow from the mean electronic permittivity. The principal indices are listed lowest first, and the birefringence is their spread.", "Tensors have x along a and y in the plane of a and b, and a Born tensor is that of the atom at its site's listed position, with a row for each direction of the field. An element's sites are numbered in the structure's order.", "The structure's stability wasn't tested in HSE06.", "The values leave out spin–orbit coupling.", "The remaining notes are on the crystal's structure and ground state.", "The gap of a halide in r²SCAN+rVV10 is typically 25 to 35% too narrow, by our tests.", "With spin–orbit coupling a gap in r²SCAN+rVV10 is usually too narrow, so it needn't be nearer the real one than the gap without."], "values": {"electronic_permittivity": 2.66, "refractive_index": 1.63, "principal_refractive_indices": [1.574, 1.624, 1.689], "birefringence": 0.114, "reflectance_below_the_gap": 0.057, "electronic_polarisability_Å3_per_formula_unit": 6.68, "electronic_permittivity_tensor": [[2.49, 0, 0.03], [0, 2.85, 0], [0.03, 0, 2.63]], "born_charges_e": [{"site": "Re", "mean": 4.75, "tensor": [[4.45, 0.03, -0.08], [0, 5.23, 0.25], [-0.09, -0.12, 4.58]]}, {"site": "O1", "mean": -0.87, "tensor": [[-0.39, 0.04, 0.04], [0.04, -0.99, 0.72], [0.04, 0.65, -1.22]]}, {"site": "O2", "mean": -0.86, "tensor": [[-0.71, -0.5, -0.09], [-0.52, -1.51, -0.24], [-0.13, -0.22, -0.35]]}, {"site": "F1", "mean": -1.36, "tensor": [[-0.78, -0.51, -0.52], [-0.58, -1.6, -1.01], [-0.53, -0.92, -1.7]]}, {"site": "F2", "mean": -0.83, "tensor": [[-1.48, 0.38, 0.17], [0.37, -0.49, -0.06], [0.2, -0.09, -0.51]]}, {"site": "F3", "mean": -0.84, "tensor": [[-1.08, 0.38, 0.48], [0.47, -0.64, -0.37], [0.51, -0.36, -0.8]]}]}, "structure": {"cell": {"a": 5.363, "b": 4.817, "c": 12.336, "beta": 99.04}, "sites": [["Re", "4e", 0.1813, 0.2208, 0.3682], ["O", "4e", 0.2444, 0.0882, 0.9826], ["O", "4e", 0.3432, 0.5716, 0.9024], ["F", "4e", 0.0445, 0.0408, 0.2125], ["F", "4e", 0.1332, 0.6002, 0.1098], ["F", "4e", 0.4038, 0.1199, 0.7883]], "relaxed_in": "r²SCAN+rVV10", "starting_structure": "a calculated one from the Materials Project"}, "ground_state": {"method": "r²SCAN+rVV10", "program": "dft", "energy_above_hull_meV_per_atom": 0, "magnetic_order": "none"}, "run_times": {"this_property": ["HSE06 single point (24 atoms, 9 k-points): 11 s on 16 vCPUs (AMD EPYC).", "HSE06 DFPT permittivity and Born charges with their ground state (24 atoms, 9 k-points, further k-points of its own for the field's response): 84 s on 16 vCPUs (AMD EPYC).", "Together these used 25 vCPU-minutes."]}}